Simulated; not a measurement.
{"formula": "Ru2AlP", "space_group": "Cmcm", "property": "relaxed structure and formation energy", "method": {"name": "r²SCAN", "program": "dft", "known_error": "On compounds other than oxides and halides in our tests, it missed measured formation enthalpies by 0.06 eV per atom and volumes by 1.6% on average. Its competing phases and elements may have used any of our builds. Put on one zero, their energies agreed within 0.13 meV per atom in nine of ten, but about one magnetic run in fifty ended in another state."}, "notes": ["A learned potential took the relaxation's first steps, and DFT finished it. No distortion of lower symmetry was looked for, except any that an order of spins or orbitals brings, so the crystal may be unstable against one.", "The hull is built from a list of measured and predicted phases of these elements, in the same method. Most of those were relaxed by a learned potential and then loosely by DFT, which in a few left the potential's cell as it was.", "In our tests the cohesive energies of 22 transition metals missed by 0.4 eV per atom on average, and a compound carries its elements' errors in proportion.", "The states at the Fermi level are averaged over about 0.1 eV.", "The formation energy is relative to hcp Ru, fcc Al and black P (measured enthalpies usually start from red P or else from white P, which lies higher).", "Our list of phases has no other structure of this formula, so none was compared."], "values": {"formation_energy_eV_per_atom": -0.667, "energy_above_hull_meV_per_atom": 16, "cohesive_energy_eV_per_atom": 5.56, "band_gap_eV": 0.0, "states_at_fermi_level_per_eV_per_atom": 0.26, "unenhanced_sommerfeld_coefficient_mJ_per_K2_per_mol_of_atoms": 0.61, "density_g_per_cm3": 8.03, "volume_Å3_per_atom": 13.45, "magnetic_order": "none", "dimensions_of_bonding": 3, "is_polar": false, "nearest_neighbours_Å": {"Ru–P": 2.35, "Ru–Al": 2.62}, "neighbours": {"Ru": "3 P at 2.35 Å, 4 Al (2 at 2.62 and 2 at 2.65 Å) and 5 Ru at 2.89 to 3.12 Å", "Al": "8 Ru (4 at 2.62 and 4 at 2.65 Å), 1 P at 2.63 Å and 2 Al at 2.93 Å", "P": "6 Ru at 2.35 Å and 1 Al at 2.63 Å"}, "lowest_mixture_of_other_formulas": [{"formula": "Ru6Al5P", "space_group": "Immm", "share_of_atoms": 0.6, "formation_energy_eV_per_atom": -0.717, "structure_is_by_analogy": true}, {"formula": "RuP", "space_group": "Pnma", "share_of_atoms": 0.4, "formation_energy_eV_per_atom": -0.631, "structure_is_from": "the Materials Project"}], "energy_above_that_mixture_meV_per_atom": 16}, "structure": {"cell": {"a": 3.078, "b": 11.938, "c": 5.857}, "sites": [["Ru", "8f", 0, 0.1306, 0.003], ["Al", "4c", 0, 0.4966, 0.25], ["P", "4c", 0, 0.7165, 0.25]], "relaxed_in": "r²SCAN", "before_relaxation": {"source": "a guess, made by putting other elements into another crystal's structure, and relaxing or resizing it with learned potentials", "space_group": "Cmcm", "cell": {"a": 3.068, "b": 11.928, "c": 5.876}, "sites": [["Ru", "8f", 0, 0.1322, 0.0008], ["Al", "4c", 0, 0.4967, 0.25], ["P", "4c", 0, 0.7163, 0.25]]}}, "notes_on_the_results": {"notes": ["Through its 3 P, Ru shares edges with 3 Ru, and corners with 9 Ru (Ru–P–Ru 78 to 137°). That count leaves out Al.", "The relaxed crystal is itself among the listed phases, one built by analogy with a form of MgRu₂P.", "No lower state came from starting with parallel spins.", "Its electrons could fill whole bands, but these overlap the next by at least 0.90 eV."]}, "run_times": {"relaxation_and_ground_state": ["The learned potential PET-MAD, first guess at the structure, which DFT may not use (8 atoms): 13 s on 4 vCPUs (AMD EPYC).", "r²SCAN single point, 5 runs (8 atoms): from 6 s (270 k-points, light settings) to 15 s (1,125 k-points) on 4 vCPUs (AMD EPYC), summing to 53 s.", "r²SCAN relaxation (8 atoms, 400 k-points, 6 steps): 10 s on 16 vCPUs (AMD EPYC).", "r²SCAN single point with band energies (8 atoms, 480 k-points, bands at 374 k-points): 9 s on 16 vCPUs (AMD EPYC).", "Together these used 9.5 vCPU-minutes."]}}